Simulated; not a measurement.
{"formula": "NaSnP", "space_group": "P6_3mc", "property": "spin–orbit splittings at the band edges", "method": {"name": "r²SCAN with spin–orbit coupling", "program": "dft", "known_error": "In our tests on 11 semiconductors with no atom heavier than tellurium, r²SCAN's split-off energies were typically 5% under the measured ones (in Carrier and Wei, arXiv:cond-mat/0403409), while its gaps are usually too narrow, and its spin splittings have had only one test against measurement (Sakano et al., arXiv:1205.3005)."}, "notes": ["The bands, and so the gap, were made self-consistent with spin–orbit coupling, with no atom moved.", "Coordinates of k are in the reciprocal axes of the conventional cell."], "caution": "The crystal's structure or ground state is in some doubt; see the notes after the results.", "structure": {"cell": {"a": 3.887, "c": 11.529}, "sites": [["Na", "2b", "1/3", "2/3", 0], ["Sn", "2a", 0, 0, 0.2215], ["P", "2b", "1/3", "2/3", 0.3353]], "relaxed_in": "r²SCAN+rVV10", "starting_structure": "a calculated one from the Materials Project"}, "values": {"r²SCAN_gap_without_the_coupling_eV": 0.87, "r²SCAN_gap_with_the_coupling_eV": 0.84, "valence_top_at": "near k = (0.11, 0, 0)", "conduction_bottom_at": "near k = (0.39, 0, 0)", "valence_spin_splitting_meV": 16, "conduction_spin_splitting_meV": 43}, "measured": ["Measured: optical gap 0.95 eV (from a Tauc plot for an indirect gap, at an unstated temperature, by diffuse reflectance)."], "ground_state": {"method": "r²SCAN+rVV10", "program": "dft", "energy_above_hull_meV_per_atom": 0, "magnetic_order": "none"}, "notes_on_the_results": {"notes": ["Without the coupling, neither edge is a threefold level that lies clear of the other bands, so no split-off energy is given.", "Spins at the valence edge: the band's two branches lie 16 meV apart. The edge is a valley away from the k-points at which time reversal makes them meet, so it has no linear coefficient. Of such points the band comes nearest to the edge at Γ, 18 meV lower, near which its branches part by 2αk, with α of 0.11 eV Å across [0 0 1] and next to nothing along it.", "Spins at the conduction edge: the band's two branches lie 43 meV apart. The edge is a valley away from the k-points at which time reversal makes them meet, so it has no linear coefficient. Of such points the band comes nearest to the edge at M, 202 meV higher, near which its branches part by 2αk, with α of 0.28 eV Å along [2 1 0] and next to nothing across it.", "The remaining notes are on the crystal's structure and ground state.", "At its size, the gap in r²SCAN+rVV10 is typically 20 to 40% too narrow, by our tests, and can be under half the real one."]}, "run_times": {"this_property": ["r²SCAN single point, 2 runs (6 atoms): 7 s (72 k-points) and 8 s (400 k-points) on 4 vCPUs (AMD EPYC).", "r²SCAN single point with band energies, 3 runs (6 atoms, 192 k-points): from 7 s (bands at 14 k-points) to 18 s (bands at 92 k-points) on 4 vCPUs (AMD EPYC), summing to 34 s.", "r²SCAN+SOC single point with band energies (6 atoms, 147 k-points, with a search for the band edges over many further k-points): 15 s on 16 vCPUs (AMD EPYC).", "Together these used 7.3 vCPU-minutes."]}}